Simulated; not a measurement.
{"formula": "RaEuTa2O7", "space_group": "Immm", "property": "Mössbauer parameters", "of": {"nucleus": "151Eu"}, "method": {"name": "r²SCAN", "program": "dft", "known_error": "In our tests its isomer shifts missed 26 measured ones by 1.3 mm/s on average, of a range of 14."}, "notes": ["The parameters are for atoms at rest. Velocities are for the γ ray of 21.54 keV. The coupling is eQVzz, for the ground level's tabulated quadrupole moment Q of +903 mb (Stone, IAEA, INDC(NDS)-0833, 2021). A site's number counts its element's sites in the structure's order.", "The isomer shift is against EuF₃, from the density at the nucleus by a straight line that is fitted to the measured shifts of 26 sites. It spreads the shifts of Eu(II) about half as widely again as they are measured. For Eu(III) it has held only in oxides and a fluoride. Beside Cl and Br, r²SCAN left that ion partly divalent, and its shift 4 mm/s too low. We haven't compared this nucleus's calculated couplings with measured ones.", "Spin–orbit coupling is left out, which can move the gradients at and beside Eu and Ta. In our tests it moved some heavy elements' by next to nothing, and Bi's in Bi₂Se₃ by over half.", "The gradients are those of the magnetic state, whose order, uneven filling of the orbitals or slight distortion can give a site a gradient or an asymmetry that the structure's symmetry forbids.", "In a metal, Eu that is really trivalent or of intermediate valence can come out too nearly divalent, with a shift that is several mm/s too low.", "The remaining notes are on the crystal's structure and ground state.", "Nearly all the compounds of Ra from which the hull is built are copies of like elements' compounds, so a missing competing phase is likelier than usual.", "r²SCAN can make the volume of a compound of divalent Eu 5% too small.", "r²SCAN can choose the wrong magnetic order in a metal."], "caution": "The crystal's structure or ground state is in some doubt; see the notes after the results.", "values": {"sites": {"Eu1": {"isomer_shift_mm_per_s": -11.4, "quadrupole_coupling_mm_per_s": 16.86, "Vzz_1e21_V_per_m2": 13.4, "asymmetry": 0.11, "Vzz_axis": "along b"}, "Eu2": {"isomer_shift_mm_per_s": -11.3, "quadrupole_coupling_mm_per_s": 17.38, "Vzz_1e21_V_per_m2": 13.8, "asymmetry": 0.34, "Vzz_axis": "along c"}}, "mean_isomer_shift_mm_per_s": -11.4}, "structure": {"cell": {"a": 4.002, "b": 7.86, "c": 20.651}, "sites": [["Ra", "4i", 0, 0, 0.2383], ["Eu", "2a", 0, 0, 0], ["Eu", "2d", 0.5, 0, 0.5], ["Ta", "8l", 0, 0.2512, 0.3998], ["O", "4h", 0, 0.2069, 0.5], ["O", "4i", 0, 0, 0.3904], ["O", "4j", 0.5, 0, 0.0757], ["O", "8l", 0, 0.2475, 0.0884], ["O", "8l", 0, 0.2953, 0.3112]], "relaxed_in": "r²SCAN", "starting_structure": "a guess, made by putting other elements into another crystal's structure, with its cell estimated from like compounds, by learned potentials and a fit to DFT's volumes"}, "ground_state": {"method": "r²SCAN", "program": "dft", "energy_above_hull_meV_per_atom": 0, "magnetic_order": "antiferromagnetic", "kind_of_order_is_decided_in_this_method": false}, "notes_on_the_results": {"notes": ["No hyperfine field is given, since in our tests at Eu and Gd its contact part was 3 to 8 times the whole measured field.", "The remaining notes are on the crystal's structure and ground state.", "The magnetic order is undecided, since the lowest states are too close to rank with confidence.", "r²SCAN puts europium's filled 4f states too high, which often closes a gap. In that functional the crystal's electrons nearly fill whole bands, so the real one may well be a semiconductor."]}, "run_times": {"this_property": ["r²SCAN single point with electric field gradients (44 atoms, 189 k-points, spin-polarised): 4.6 min on 16 vCPUs (AMD EPYC).", "r²SCAN single point with electric field gradients, 2 runs (44 atoms, 100 k-points, spin-polarised): 17 to 19 min each on 32 vCPUs (Intel Xeon).", "Together these used 21 vCPU-hours."]}}